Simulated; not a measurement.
{"formula": "YbBiBr6", "space_group": "R3", "property": "electric field gradients and quadrupole couplings", "method": {"name": "r²SCAN+rVV10", "program": "dft", "known_error": "In our tests on 74 crystals, none a known magnet or with a U, 83 quadrupole couplings lay typically 10% from the measured ones, but small ones can be far off, and in four salts with nearly degenerate d orbitals Fe's Mössbauer splittings were mostly 1.6 to 3 times too large."}, "notes": ["The gradients are for atoms at rest. Vzz is the tensor's principal value of largest size. A coupling is the size of eQVzz/h, for the isotope's tabulated quadrupole moment Q (Stone, IAEA, INDC(NDS)-0833, 2021, and for Bi arXiv:2503.19488). A site's number counts its element's sites in the structure's order. The gradients are calculated with harder PAW data than usual, which can change the gradients at elements other than Bi by about a tenth.", "Spin–orbit coupling is left out, which can move the gradients at and beside Yb and Bi. In our tests it moved some heavy elements' by next to nothing, and Bi's in Bi₂Se₃ by over half.", "The remaining notes are on the crystal's structure and ground state.", "r²SCAN binds trivalent Yb too weakly, by about 0.6 eV for each Yb atom beyond its usual error, and divalent YbCl₂ by 0.4, in our tests against measurement. It also puts Yb's filled 4f levels too high, which narrows the gap of a compound of divalent Yb or closes it.", "Beside the open 4f shell of trivalent Ce, Eu or Yb, the gap in r²SCAN+rVV10 usually opens at the 4f levels, and was 4 to 8 times too narrow in our tests on five oxides.", "r²SCAN+rVV10 can choose the wrong magnetic order, or give one to a crystal that really has none."], "caution": "Some of these results are doubtful; see the notes after them.", "structure": {"cell": {"a": 7.085, "c": 18.667}, "sites": [["Yb", "3a", 0, 0, 0], ["Bi", "3a", 0, 0, 0.3325], ["Br", "9b", 0.0091, 0.3481, 0.7513], ["Br", "9b", 0.0126, 0.6668, 0.5822]], "relaxed_in": "r²SCAN+rVV10", "starting_structure": "a guess, made by putting other elements into another crystal's structure, and relaxing or resizing it with learned potentials"}, "values": {"sites": {"Yb": {"Vzz_1e21_V_per_m2": null}, "Bi": {"Vzz_1e21_V_per_m2": 0.78, "asymmetry": 0.09, "Vzz_axis": "along c", "isotope": "209Bi", "quadrupole_coupling_size_MHz": 7.96, "highest_NQR_line_MHz": 1.33}, "Br1": {"Vzz_1e21_V_per_m2": 18.1, "asymmetry": 0.96, "isotope": "79Br", "quadrupole_coupling_size_MHz": 135, "highest_NQR_line_MHz": 77.3}, "Br2": {"Vzz_1e21_V_per_m2": 17.4, "asymmetry": 0.98, "isotope": "79Br", "quadrupole_coupling_size_MHz": 130, "highest_NQR_line_MHz": 74.6}}}, "ground_state": {"method": "r²SCAN+rVV10", "program": "dft", "energy_above_hull_meV_per_atom": 1, "magnetic_order": "antiferromagnetic"}, "notes_on_the_results": {"notes": ["In 10²¹ V/m², Vzz comes out as −0.43 (asymmetry 0.53) at Yb. That isn't given as a value, since the f shell may be partly filled, and this calculation can't be relied on for which of its orbitals are filled.", "By Löwdin's projections, Bi's p orbital along the axis of Vzz holds 0.66 electrons, and the two across it 0.66 each on average. These counts move charge from anions to cations, so they compare only between sites with like neighbours, and to about 0.03 electron. In our tests an imbalance of under 0.2 electron followed the gradient poorly.", "The gradients are those of the magnetic state, whose order, uneven filling of the orbitals or slight distortion can give a site a gradient or an asymmetry that the structure's symmetry forbids. Where it makes a site's atoms differ, the largest is given. Vzz runs from −17.3 to +17.4 at Br2. An NQR line leaves out the hyperfine field of that order, which would split it.", "Where the asymmetry is near 1, Vzz's sign and axis say little."]}, "run_times": {"this_property": ["r²SCAN+rVV10 single point with electric field gradients, with its SCF unconverged (16 atoms, 72 k-points, spin-polarised, 800 eV cutoff): 35 min on 16 vCPUs (Intel Xeon).", "r²SCAN+rVV10 single point with electric field gradients (16 atoms, 72 k-points, spin-polarised, 800 eV cutoff): 7.0 min on 16 vCPUs (AMD EPYC).", "r²SCAN+rVV10 single point (16 atoms, 72 k-points, spin-polarised): 4.8 min on 16 vCPUs (AMD EPYC).", "Together these used 12 vCPU-hours."]}}